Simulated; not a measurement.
{"step": "SiCl* + H* → HCl* + Si*", "face": "δ-Ni₂Si(100)", "about": "Part of a network of reactions for the thermal atomic layer deposition of Ni2Si on itself. The slab was cut from the crystal at rev-vdW-DF2's lattice (a = 5.016, b = 3.715, c = 7.040 Å), and is 6.9 Å thick, with its lowest 44% of atoms held and Ni outermost. In rev-vdW-DF2 it had the lowest surface energy, by only 1 to 3%, of 57 endings of 9 low-index faces that aren't polar, each in its smallest cell, at chemical potentials midway between those of the film's equilibria with its two neighbouring solids. In rev-vdW-DF2's tests of this slab with Cl, CO and an adatom, a finer k-mesh than the energies' moved an energy of adsorption by up to 0.007 eV (0.5%), a wider cell (where the site was the same) by 0.009 eV (0.7%), and more held layers by 0.07 eV (5.0%), where the percentages are of those energies' mean size. The film is taken to be this form of the crystal, though it may grow in another, or be amorphous.", "method": "Plane-wave PAW DFT in our DFT code. rev-vdW-DF2 made the structures and vibrations, from starts that learned potentials proposed, and r²SCAN+rVV10, optB88-vdW and RPBE are single points on those structures. optB88-vdW is close kin to rev-vdW-DF2, so their agreement shows little, and RPBE has no dispersion, so it binds large fragments too weakly. A star marks what is adsorbed. Each fragment is alone in its cell on a clean face, where a film that grows is crowded and rough. Energies are electronic, with no zero-point energy unless they say so. The slab is Ni48Si24, with its lowest 32 atoms held, in a cell of 1.05 nm² by 22.5 Å, with a dipole correction. Its k-mesh is 2×2 shifted for structures and 3×3 for energies, which are extrapolated from a Gaussian smearing of 0.2 eV. Each energy had a search for lower electronic states. rev-vdW-DF2's also tested for a magnet, and the other methods have spin only where it found one. Wavenumbers are with the slab held still, so by the reduced mass the stretch of a bond to one of its atoms is too low, by up to about half where that atom is much the lighter. Reactants and products are each at their lowest found, and apart, from runs that aren't among those timed here. Atoms count as bonded within 1.22 times the sum of their covalent radii plus 0.1 Å, and hollows of different stacking aren't told apart.", "search": "The learned potential PET-MAD began 36 scans and 80 guesses with the bonds half made, and refined the lowest, which it also tried at 24 other places. Another learned potential climbed from 32 copies of the lowest tops. DFT tried 1 of the lowest paths, and a lower one may exist. Moves between sites and conformers are taken to be faster than the step. One calculator jumped between all these structures, which is the likely cause of any warning on its trajectory's energy.", "known_errors": ["Against 15 barriers of small molecules on Ru, Rh, Ir and NiAl, derived from measurements (three are those of functionals that match molecular beams, one of them RPBE), the mean absolute error was 0.41 eV (46% of the mean size) in rev-vdW-DF2, 0.50 (55%) in r²SCAN+rVV10, 0.35 (39%) in optB88-vdW and 0.16 (18%) in RPBE. On average rev-vdW-DF2 put the 7 from the gas 0.56 eV (77%) too low, the 5 splittings on the surface 0.29 eV (31%) too low and the 3 recombinations 0.28 eV (22%) too high. In rev-vdW-DF2, 29 differences between them of over 0.2 eV (0.87 on average) were 58% off, and 86% had the right sign. So rev-vdW-DF2 missed our pass mark (0.2 eV and 25%, with differences under 50% off and 85% right in sign). RPBE met it. Trends between faces are barely tested. No measured case had a halogen, a precursor or a large ligand, or was on Mo or a silicide.", "A random 162 steps were searched again on PET-MAD alone, about three times as hard and from another seed. In rev-vdW-DF2 its top was over 0.1 eV lower (about 14% of a typical barrier) in 24, and that much higher in 11. Only 10 of the lower ones were converged saddles that lead to the products, and those were at most 0.5 eV lower.", "As a test of the program alone, VASP made r²SCAN+rVV10 single points on the same structures for 1099 steps of smaller fragments without spin. Its barriers differed from our DFT code's by a mean 0.004 eV (0.6% of their mean size), and by at most 0.03."], "outcome": "The top is a saddle that was converged on DFT's forces, with a negative curvature along its mode. DFT relaxations from its two sides gave the structures before and after it. Those could stop at 0.05 eV/Å, so either may be a shelf and no true minimum.", "top_above_the_reactants_eV": {"rev-vdW-DF2": 1.26, "r²SCAN+rVV10": 1.33, "optB88-vdW": 1.29, "RPBE": 1.61, "range": "0.35 eV, 26% of their mean size (0.07 eV without RPBE)"}, "reaction_energy_eV": {"rev-vdW-DF2": 0.86, "r²SCAN+rVV10": 0.89, "optB88-vdW": 0.86, "RPBE": 0.97, "range": "0.11 eV, 12% of their mean size (0.03 eV without RPBE)", "signs": "agree"}, "rates": {"about": "By transition-state theory, at kT/h over the highest in free energy of the top and the two sides, with no tunnelling, diffusion or count of equivalent paths. Where two fragments meet, a constant is per site, and is to be multiplied by both coverages. The adsorbate's atoms vibrate harmonically on a rigid slab, with imaginary modes and those under 50 cm⁻¹ raised to that, which understates the entropy of what is loosely bound.", "°C": [200, 300, 400], "forward": {"rev-vdW-DF2_zero_point_change_to_the_top_eV": -0.09, "rev-vdW-DF2_prefactor_over_the_top_at_300_°C_per_s": "4.0e+12", "log10_rate_constant_per_s": {"rev-vdW-DF2": [0.1, 2.3, 3.9], "r²SCAN+rVV10": [-0.6, 1.7, 3.4], "optB88-vdW": [-0.2, 2.1, 3.7], "RPBE": [-3.7, -0.8, 1.3], "range": [3.8, 3.1, 2.6], "range_without_RPBE": [0.7, 0.6, 0.5]}}, "backward": {"rev-vdW-DF2_zero_point_change_to_the_top_eV": -0.12, "rev-vdW-DF2_prefactor_over_the_top_at_300_°C_per_s": "7.6e+11", "log10_rate_constant_per_s": {"rev-vdW-DF2": [8.8, 9.4, 9.7], "r²SCAN+rVV10": [8.5, 9.1, 9.5], "optB88-vdW": [8.5, 9.1, 9.5], "RPBE": [6.3, 7.3, 8.0], "range": [2.5, 2.1, 1.7], "range_without_RPBE": [0.3, 0.3, 0.2]}}}, "in_rev-vdW-DF2": {"apart": {"SiCl*": "Si to 4 Ni and 1 Si", "H*": "H to 2 Ni", "HCl*": "Cl to 1 Ni", "Si*": "Si to 4 Ni and 1 Si"}, "along_the_path": {"before": {"eV_against_the_top_on_the_structures_mesh": -1.13, "parting_Si1–Cl2_Å": 2.08, "forming_Cl2–H3_Å": 3.37, "bonded": "Si to 3 Ni and 1 Si; H to 1 Ni and 1 Si"}, "top": {"eV_against_the_top_on_the_structures_mesh": 0.0, "parting_Si1–Cl2_Å": 2.65, "forming_Cl2–H3_Å": 1.52, "bonded": "Si to 3 Ni and 1 Si"}, "after": {"eV_against_the_top_on_the_structures_mesh": -0.15, "parting_Si1–Cl2_Å": 3.59, "forming_Cl2–H3_Å": 1.32, "bonded": "Si to 3 Ni and 1 Si"}}, "at_the_top": {"bonds_to_the_slab_Å": {"Si1–Ni(s)": [2.22, 2.23, 2.56], "Si1–Si(s)": [2.68]}, "own_bonds_Å": {"Si1–Cl2": 2.65, "Cl2–H3": 1.52}, "bader_charge_e": 0.3, "bader_charges_e": {"Si1": 0.53, "Cl2": -0.42, "H3": 0.19}, "work_function_eV": {"clean": 4.95, "with_it": 5.19}, "d_band_centre_of_the_bonded_atoms_when_clean_eV": -1.52, "largest_move_of_a_slab_atom_Å": 0.15, "wavenumbers_cm-1": "447i 63 99 152 223 299 403 507 585", "structure_Å": "Si1 0.00 0.00 1.15; Cl2 -1.89 -1.58 2.12; H3 -2.81 -1.54 0.91; Ni(s) -0.26 -0.31 -1.38; Si(s) 1.30 1.35 -0.77; Ni(s) 1.73 -0.89 0.05; Ni(s) -0.95 1.66 0.02"}}, "notes_on_the_results": {"doubts": ["Si* moves an atom of the slab by 0.76 Å, so it doesn't simply lie on the face as that was cut."]}, "run_times": ["a search for a fragment's poses with the learned potential PET-MAD (74 atoms): 300 s on 16 vCPUs (AMD EPYC).", "a search for a step's saddles with the learned potential PET-MAD (75 atoms): 2,739 s on 16 vCPUs (AMD EPYC).", "rev-vdW-DF2 search for a saddle and its ends in our DFT code, with the learned potential PET-MAD choosing the steps (75 atoms): 350 s on 16 vCPUs (AMD EPYC).", "rev-vdW-DF2 relaxation of a slab in our DFT code (72 atoms): 23 s on 16 vCPUs (AMD EPYC).", "rev-vdW-DF2 single point on a slab in our DFT code, with a search for lower electronic states, 3 runs (72 to 75 atoms): 21 to 253 s each on 16 vCPUs (AMD EPYC).", "r²SCAN+rVV10 single point on a slab in our DFT code, with a search for lower electronic states, 2 runs (72 to 75 atoms): 89 to 139 s each on 16 vCPUs (AMD EPYC).", "optB88-vdW single point on a slab in our DFT code, with a search for lower electronic states, 2 runs (72 to 75 atoms): 32 to 57 s each on 16 vCPUs (AMD EPYC).", "RPBE single point on a slab in our DFT code, with a search for lower electronic states, 2 runs (72 to 75 atoms): 26 to 48 s each on 16 vCPUs (AMD EPYC).", "searches for saddles and their ends with a learned potential, and not DFT (75 atoms): 25 s on one shared H100.", "rev-vdW-DF2 force constants of an adsorbate by finite differences in our DFT code (75 atoms): 216 s on 16 vCPUs (AMD EPYC)."]}